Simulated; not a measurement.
{"formula": "PbUCl6", "space_group": "P-31c", "property": "Bader charges", "method": {"name": "r²SCAN+U (U = 1 eV on uranium), with Bader's analysis of the density", "program": "our DFT code", "known_error": "In our tests on over 100 crystals, our DFT code's and VASP's mean charges of an element differed by 0.01 e in the median, and by about 0.3 e at most, in perchlorates, where our DFT code's match a calculation with all the electrons."}, "notes": ["A Bader charge is not an oxidation state: in a salt it's usually smaller, and in an alloy it also counts how the atoms share the space.", "Our own script averages the atoms' charges, and gives any maximum of the density on a bond between two like atoms of a non-metal or metalloid to those atoms.", "The values leave out spin–orbit coupling.", "The remaining notes are on the crystal's structure and ground state.", "The ground state's moments on uranium are the spins alone, without the orbital moments that spin–orbit coupling brings. The real moments on uranium, and their order, may be quite different, or they may vanish.", "Without spin–orbit coupling, the gap in r²SCAN+U of a compound of Pb, Bi or Po can be far wider than the real one, as it is in PbTe and Bi₂Te₃.", "With spin–orbit coupling a gap in r²SCAN+U is usually too narrow, so it needn't be nearer the real one than the gap without.", "r²SCAN+U can choose the wrong magnetic order, or give one to a crystal that really has none."], "caution": "The crystal's structure or ground state is in some doubt; see the notes after the results.", "values": {"mean_charges_e": {"Pb": 1.39, "U": 2.45, "Cl": -0.64}, "mean_basin_volumes_Å3": {"Pb": 24.5, "U": 19.1, "Cl": 34.1}}, "structure": {"cell": {"a": 6.737, "c": 12.867}, "sites": [["Pb", "2b", 0, 0, 0], ["U", "2c", "1/3", "2/3", 0.25], ["Cl", "12i", 0.0089, 0.3554, 0.1301]], "relaxed_in": "r²SCAN+U (U = 1 eV on uranium)", "starting_structure": "a calculated one, made by putting other elements into a structure from the Materials Project or the Crystallography Open Database and relaxing it with the learned potential PET-OMat"}, "ground_state": {"method": "r²SCAN+U", "program": "our DFT code", "energy_above_hull_meV_per_atom": 21, "magnetic_order": "ferromagnetic", "kind_of_order_is_decided_in_this_method": false}, "notes_on_the_results": {"notes": ["The remaining notes are on the crystal's structure and ground state.", "The magnetic order is undecided, since the lowest states are too close to rank with confidence.", "The gap depends on the order: in r²SCAN+U and on the same k-points, another state, with opposed spins and no net moment, has a gap that is 0.10 eV wider."]}, "run_times": {"this_property": ["Our DFT code, r²SCAN+U single point with Bader charges (16 atoms, 75 k-points, spin-polarised): 28 s on 16 vCPUs (Intel Xeon)."]}}